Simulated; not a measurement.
{"formula": "Ti6Sb2S", "space_group": "P-62m", "property": "plasma frequency and Fermi velocity", "method": {"name": "r²SCAN", "program": "The DFT code and BoltzTraP2 26.3.1", "known_error": "In our tests on 28 metals, its plasma frequencies missed the measured ones by 13% in the median and were mostly too high, most of all in the magnets Fe and FeSn, at 1.7 and 2.6 times the measured."}, "notes": ["BoltzTraP2 interpolated the bands from 294 irreducible k-points. The sums over the Fermi surface are at 300 K, without spin–orbit coupling. The plasma frequency is Drude's, unscreened. All electrons are taken to have one mean free path λ, which isn't calculated. Correlations that make electrons heavier are left out.", "These are the figures of the magnetic order that is given, and can change much with that order."], "caution": "The crystal's structure or ground state is in some doubt; see the notes after the results.", "structure": {"cell": {"a": 7.116, "c": 3.511}, "sites": [["Ti", "3f", 0.2383, 0, 0], ["Ti", "3g", 0.6322, 0, 0.5], ["Sb", "2c", "1/3", "2/3", 0], ["S", "1b", 0, 0, 0.5]], "relaxed_in": "r²SCAN", "starting_structure": "a calculated one from the Alexandria database"}, "values": {"plasma_frequency_eV": 1.97, "rms_fermi_velocity_1e5_m_per_s": 1.69, "resistivity_times_mean_free_path_1e-16_ohm_m2": 23.7, "lowest_plasma_frequency_eV": 1.66, "highest_plasma_frequency_eV": 2.46, "resistivity_times_mean_free_path_along_best_axis_1e-16_ohm_m2": 15.4, "resistivity_times_mean_free_path_along_worst_axis_1e-16_ohm_m2": 32.5, "spin_polarisation_of_current_percent": -16}, "ground_state": {"method": "r²SCAN", "program": "dft", "energy_above_hull_meV_per_atom": 27, "magnetic_order": "ferromagnetic", "kind_of_order_is_decided_in_this_method": false}, "notes_on_the_results": {"notes": ["The plasma frequency is 1.66 eV in the ab plane and 2.46 along c, with a root mean square of 1.97.", "The resistivity times λ is 32.5 × 10⁻¹⁶ Ω m² in the ab plane and 15.4 along c, with a harmonic mean of 23.7.", "The mean plasma frequency is 1.27 eV for the majority spin and 1.50 eV for the minority spin, which add in squares. In these sums the two spins have 0.46 and 0.42 states per eV and atom, with root-mean-square velocities of 1.52 and 1.86 × 10⁵ m/s. With one relaxation time, the current's spin polarisation is 16%, in favour of the minority spin.", "The remaining notes are on the crystal's structure and ground state.", "The magnetic order is undecided, since the lowest states are too close to rank with confidence. DFT often gives a metal weak moments that the real one lacks, so this one's may not be real."]}, "run_times": {"this_property": ["r²SCAN single point with band energies, 5 runs (9 atoms, 686 k-points, spin-polarised): from 21 s (bands at 56 k-points) to 39 s (bands at 320 k-points) on 16 vCPUs (AMD EPYC), summing to 2.3 min.", "BoltzTraP2, band interpolation and Boltzmann transport, 3 runs (9 atoms, 14 bands): from 6 s (56 irreducible k-points) to 8 s (294 irreducible k-points) on 4 vCPUs (AMD EPYC), summing to 20 s.", "Together these used 38 vCPU-minutes."]}}